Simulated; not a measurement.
{"formula": "Sr2Au5Sn3", "space_group": "Ibam", "property": "electric field gradients and quadrupole couplings", "method": {"name": "r²SCAN", "program": "dft", "known_error": "These runs use's own PAW data, which differ from the ground state's."}, "notes": ["The gradients are for atoms at rest. Vzz is the tensor's principal value of largest size. A coupling is the size of eQVzz/h, for the isotope's tabulated quadrupole moment Q (Stone, IAEA, INDC(NDS)-0833, 2021). A site's number counts its element's sites in the structure's order.", "Spin–orbit coupling is left out, which can move the gradients at and beside Au and Sn. In our tests it moved some heavy elements' by next to nothing, and Bi's in Bi₂Se₃ by over half."], "caution": "Some of these results are doubtful; see the notes after them.", "values": {"sites": {"Sr": {"Vzz_1e21_V_per_m2": -1.45, "asymmetry": 0.92, "isotope": "87Sr", "quadrupole_coupling_size_MHz": 10.7, "highest_NQR_line_MHz": 1.65}, "Au1": {"Vzz_1e21_V_per_m2": -4.1, "asymmetry": 0.16, "Vzz_axis": "along a", "isotope": "197Au", "quadrupole_coupling_size_MHz": 54.2, "highest_NQR_line_MHz": 27.2}, "Au2": {"Vzz_1e21_V_per_m2": 4.68, "asymmetry": 0.03, "Vzz_axis": "at 88° to its shortest bond (to Sn)", "isotope": "197Au", "quadrupole_coupling_size_MHz": 61.8, "highest_NQR_line_MHz": 30.9}, "Au3": {"Vzz_1e21_V_per_m2": -11.4, "asymmetry": 1.0, "isotope": "197Au", "quadrupole_coupling_size_MHz": 150, "highest_NQR_line_MHz": 86.7}, "Sn1": {"Vzz_1e21_V_per_m2": -8.93, "asymmetry": 0.76}, "Sn2": {"Vzz_1e21_V_per_m2": -1.2, "asymmetry": 0.87}}}, "structure": {"cell": {"a": 11.32, "b": 12.956, "c": 6.682}, "sites": [["Sr", "8j", 0.2331, 0.1279, 0], ["Au", "4a", 0, 0, 0.25], ["Au", "8g", 0, 0.2698, 0.25], ["Au", "8j", 0.1514, 0.3893, 0], ["Sn", "4b", 0.5, 0, 0.25], ["Sn", "8j", 0.1158, 0.8645, 0]], "relaxed_in": "r²SCAN", "starting_structure": "a calculated one from the Alexandria database"}, "ground_state": {"method": "r²SCAN", "program": "dft", "energy_above_hull_meV_per_atom": 8, "magnetic_order": "none"}, "notes_on_the_results": {"notes": ["At Au1, a coarser mesh of k-points changes the gradient by 9%.", "By Löwdin's projections in the DFT code, Au1's d orbitals hold 9.66 electrons, and dxy + dx²−y² − (dxz + dyz)/2 − dz² is 0.00, with z along the axis of Vzz; Au2's d orbitals hold 9.71 electrons, and dxy + dx²−y² − (dxz + dyz)/2 − dz² is −0.04, with z along the axis of Vzz; Au3's d orbitals hold 9.67 electrons, and dxy + dx²−y² − (dxz + dyz)/2 − dz² is +0.05, with z along the axis of Vzz. These counts move charge from anions to cations, so they compare only between sites with like neighbours, and to about 0.03 electron. A positive imbalance makes Vzz more positive, but uneven p orbitals, which aren't counted, often outweigh it.", "The gradient at Au1, Au2 and Au3 is less sure than the known error says. Those of linear gold(I) were 11 to 38% too small, and those of square-planar gold(III) up to 1.9 mm/s off, most of all where the measured one is near zero.", "At Sr, Sn1 and Sn2, a coarser mesh of k-points may change the gradient by up to a quarter, or by 0.04 × 10²¹ V/m² where it is small.", "Where the asymmetry is near 1, Vzz's sign and axis say little."]}, "run_times": {"this_property": ["r²SCAN single point with electric field gradients (20 atoms, 500 k-points): 56 s on 16 vCPUs (Intel Xeon).", "r²SCAN single point with electric field gradients on a coarser k-mesh as a check (20 atoms, 256 k-points): 3.9 min on 4 vCPUs (Intel Xeon).", "r²SCAN single point (20 atoms, 256 k-points): 31 s on 16 vCPUs (AMD EPYC).", "Together these used 39 vCPU-minutes."]}}